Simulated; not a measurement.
{"series": "exchange with a surface group, as the site's atoms change (reaction: SiHCl₃(g) + H* → SiHCl₂* + HCl(g); crystal: Ge; face: (001)-2×1; cover of the other sites: H)", "what_changes": "the site's atoms", "about": "These values are gathered from the members' own records, and the series may have further members that aren't given here. A pair of members is compared in the methods that have both. The methods disagree on it if two put it in opposite orders, each by more than any stated margin, and it's otherwise too close to tell if one is within that margin. Signs are counted likewise. A percentage is null where the mean size is within the margin. Agreement between methods doesn't show that they're right.", "quantities": [{"quantity": "the barrier from the lowest earlier minimum on the surface to the saddle, in eV", "methods_and_checks": ["Plane-wave PAW DFT on slabs in the DFT code, with no zero-point terms. A learned potential proposed the structures, r²SCAN+rVV10 converged them, and any other method is a single point on those. This sort of step hasn't been checked against measurements. Where 17 of our saddles' energies from the gas were set against experiments, mostly for small molecules on silicon and metals, r²SCAN+rVV10 was off by 0.38 eV on average (70% of their mean size), and too low in 16. On the same structures the error was 0.30 eV (55%) in rev-vdW-DF2, 0.28 eV (51%) in RPBE. RPBE has no dispersion term, so can put a state that dispersion binds, as it does a large adsorbed molecule, far too high. The methods' agreement is therefore also counted without it. A value “on a cluster” is a hybrid's on the slab, corrected to the named method on a cluster that is cut from it, and so isn't independent of that hybrid's."], "members": [{"member": "at a surface Ge atom", "r²SCAN+rVV10": 1.73, "CCSD(T) on a cluster": 2.03, "HSE06-D3(BJ)": 1.73, "rev-vdW-DF2": 1.56, "RPBE": 1.93, "ωB97M-V": 2.0}, {"member": "at a surface Sn atom next to Ge", "r²SCAN+rVV10": 1.72, "CCSD(T) on a cluster": 1.95, "HSE06-D3(BJ)": 1.74, "rev-vdW-DF2": 1.6, "RPBE": 2.05, "ωB97M-V": 1.95}], "agreement": {"margin": 0.03, "all methods but CCSD(T) on a cluster and RPBE": {"on_each_member's_sign": {"agree": 2, "disagree": 0}, "on_each_pair's_order": {"agree": 0, "disagree": 1}}, "all methods": {"on_each_member's_sign": {"agree": 2, "disagree": 0}, "on_each_pair's_order": {"agree": 0, "disagree": 1}}, "HSE06-D3(BJ) against r²SCAN+rVV10": {"on_each_member's_sign": {"agree": 2, "disagree": 0}, "on_each_pair's_order": {"agree": 0, "disagree": 0, "too_close_to_tell": 1}, "mean_difference": 0.01, "mean_absolute_difference_as_percent_of_the_mean_size": 0.6, "mean_absolute_difference_in_changes_between_members_as_percent_of_their_mean_size": null}, "rev-vdW-DF2 against r²SCAN+rVV10": {"on_each_member's_sign": {"agree": 2, "disagree": 0}, "on_each_pair's_order": {"agree": 0, "disagree": 0, "too_close_to_tell": 1}, "mean_difference": -0.145, "mean_absolute_difference_as_percent_of_the_mean_size": 8.4, "mean_absolute_difference_in_changes_between_members_as_percent_of_their_mean_size": null}, "ωB97M-V against r²SCAN+rVV10": {"on_each_member's_sign": {"agree": 2, "disagree": 0}, "on_each_pair's_order": {"agree": 0, "disagree": 0, "too_close_to_tell": 1}, "mean_difference": 0.25, "mean_absolute_difference_as_percent_of_the_mean_size": 14.5, "mean_absolute_difference_in_changes_between_members_as_percent_of_their_mean_size": null}, "CCSD(T) on a cluster against r²SCAN+rVV10": {"on_each_member's_sign": {"agree": 2, "disagree": 0}, "on_each_pair's_order": {"agree": 0, "disagree": 0, "too_close_to_tell": 1}, "mean_difference": 0.265, "mean_absolute_difference_as_percent_of_the_mean_size": 15.4, "mean_absolute_difference_in_changes_between_members_as_percent_of_their_mean_size": null}, "RPBE against r²SCAN+rVV10": {"on_each_member's_sign": {"agree": 2, "disagree": 0}, "on_each_pair's_order": {"agree": 0, "disagree": 0, "too_close_to_tell": 1}, "mean_difference": 0.265, "mean_absolute_difference_as_percent_of_the_mean_size": 15.4, "mean_absolute_difference_in_changes_between_members_as_percent_of_their_mean_size": null}}}, {"quantity": "the largest rise on the whole way from the reactants to the products, any desorption included, in eV", "methods_and_checks": ["Plane-wave PAW DFT on slabs in the DFT code, with no zero-point terms. A learned potential proposed the structures, r²SCAN+rVV10 converged them, and any other method is a single point on those. This sort of step hasn't been checked against measurements. Where 17 of our saddles' energies from the gas were set against experiments, mostly for small molecules on silicon and metals, r²SCAN+rVV10 was off by 0.38 eV on average (70% of their mean size), and too low in 16. On the same structures the error was 0.30 eV (55%) in rev-vdW-DF2, 0.28 eV (51%) in RPBE. RPBE has no dispersion term, so can put a state that dispersion binds, as it does a large adsorbed molecule, far too high. The methods' agreement is therefore also counted without it. A value “on a cluster” is a hybrid's on the slab, corrected to the named method on a cluster that is cut from it, and so isn't independent of that hybrid's."], "members": [{"member": "at a surface Ge atom", "r²SCAN+rVV10": 1.73, "CCSD(T) on a cluster": 2.03, "HSE06-D3(BJ)": 1.73, "rev-vdW-DF2": 1.56, "RPBE": 2.35, "ωB97M-V": 2.0}, {"member": "at a surface Sn atom next to Ge", "r²SCAN+rVV10": 1.72, "CCSD(T) on a cluster": 1.96, "HSE06-D3(BJ)": 1.74, "rev-vdW-DF2": 1.6, "RPBE": 2.13, "ωB97M-V": 1.96}], "agreement": {"margin": 0.03, "all methods but CCSD(T) on a cluster and RPBE": {"on_each_member's_sign": {"agree": 2, "disagree": 0}, "on_each_pair's_order": {"agree": 0, "disagree": 1}}, "all methods": {"on_each_member's_sign": {"agree": 2, "disagree": 0}, "on_each_pair's_order": {"agree": 0, "disagree": 1}}, "HSE06-D3(BJ) against r²SCAN+rVV10": {"on_each_member's_sign": {"agree": 2, "disagree": 0}, "on_each_pair's_order": {"agree": 0, "disagree": 0, "too_close_to_tell": 1}, "mean_difference": 0.01, "mean_absolute_difference_as_percent_of_the_mean_size": 0.6, "mean_absolute_difference_in_changes_between_members_as_percent_of_their_mean_size": null}, "rev-vdW-DF2 against r²SCAN+rVV10": {"on_each_member's_sign": {"agree": 2, "disagree": 0}, "on_each_pair's_order": {"agree": 0, "disagree": 0, "too_close_to_tell": 1}, "mean_difference": -0.145, "mean_absolute_difference_as_percent_of_the_mean_size": 8.4, "mean_absolute_difference_in_changes_between_members_as_percent_of_their_mean_size": null}, "ωB97M-V against r²SCAN+rVV10": {"on_each_member's_sign": {"agree": 2, "disagree": 0}, "on_each_pair's_order": {"agree": 0, "disagree": 0, "too_close_to_tell": 1}, "mean_difference": 0.255, "mean_absolute_difference_as_percent_of_the_mean_size": 14.8, "mean_absolute_difference_in_changes_between_members_as_percent_of_their_mean_size": null}, "CCSD(T) on a cluster against r²SCAN+rVV10": {"on_each_member's_sign": {"agree": 2, "disagree": 0}, "on_each_pair's_order": {"agree": 0, "disagree": 0, "too_close_to_tell": 1}, "mean_difference": 0.27, "mean_absolute_difference_as_percent_of_the_mean_size": 15.7, "mean_absolute_difference_in_changes_between_members_as_percent_of_their_mean_size": null}, "RPBE against r²SCAN+rVV10": {"on_each_member's_sign": {"agree": 2, "disagree": 0}, "on_each_pair's_order": {"agree": 0, "disagree": 0, "too_close_to_tell": 1}, "mean_difference": 0.515, "mean_absolute_difference_as_percent_of_the_mean_size": 29.9, "mean_absolute_difference_in_changes_between_members_as_percent_of_their_mean_size": null}}}, {"quantity": "the saddle's energy from the gas, in eV", "methods_and_checks": ["Plane-wave PAW DFT on slabs in the DFT code, with no zero-point terms. A learned potential proposed the structures, r²SCAN+rVV10 converged them, and any other method is a single point on those. This sort of step hasn't been checked against measurements. Where 17 of our saddles' energies from the gas were set against experiments, mostly for small molecules on silicon and metals, r²SCAN+rVV10 was off by 0.38 eV on average (70% of their mean size), and too low in 16. On the same structures the error was 0.30 eV (55%) in rev-vdW-DF2, 0.28 eV (51%) in RPBE. RPBE has no dispersion term, so can put a state that dispersion binds, as it does a large adsorbed molecule, far too high. The methods' agreement is therefore also counted without it. A value “on a cluster” is a hybrid's on the slab, corrected to the named method on a cluster that is cut from it, and so isn't independent of that hybrid's."], "members": [{"member": "at a surface Ge atom", "r²SCAN+rVV10": 1.42, "CCSD(T) on a cluster": 1.62, "HSE06-D3(BJ)": 1.26, "rev-vdW-DF2": 1.3, "RPBE": 2.35, "ωB97M-V": 1.57}, {"member": "at a surface Sn atom next to Ge", "r²SCAN+rVV10": 1.37, "CCSD(T) on a cluster": 1.57, "HSE06-D3(BJ)": 1.24, "rev-vdW-DF2": 1.24, "RPBE": 2.13, "ωB97M-V": 1.57}], "agreement": {"margin": 0.03, "all methods but CCSD(T) on a cluster and RPBE": {"on_each_member's_sign": {"agree": 2, "disagree": 0}, "on_each_pair's_order": {"agree": 0, "disagree": 0, "too_close_to_tell": 1}}, "all methods": {"on_each_member's_sign": {"agree": 2, "disagree": 0}, "on_each_pair's_order": {"agree": 0, "disagree": 0, "too_close_to_tell": 1}}, "HSE06-D3(BJ) against r²SCAN+rVV10": {"on_each_member's_sign": {"agree": 2, "disagree": 0}, "on_each_pair's_order": {"agree": 0, "disagree": 0, "too_close_to_tell": 1}, "mean_difference": -0.145, "mean_absolute_difference_as_percent_of_the_mean_size": 10.4, "mean_absolute_difference_in_changes_between_members_as_percent_of_their_mean_size": 60.0}, "rev-vdW-DF2 against r²SCAN+rVV10": {"on_each_member's_sign": {"agree": 2, "disagree": 0}, "on_each_pair's_order": {"agree": 1, "disagree": 0}, "mean_difference": -0.125, "mean_absolute_difference_as_percent_of_the_mean_size": 9.0, "mean_absolute_difference_in_changes_between_members_as_percent_of_their_mean_size": 20.0}, "ωB97M-V against r²SCAN+rVV10": {"on_each_member's_sign": {"agree": 2, "disagree": 0}, "on_each_pair's_order": {"agree": 0, "disagree": 0, "too_close_to_tell": 1}, "mean_difference": 0.175, "mean_absolute_difference_as_percent_of_the_mean_size": 12.5, "mean_absolute_difference_in_changes_between_members_as_percent_of_their_mean_size": 100.0}, "CCSD(T) on a cluster against r²SCAN+rVV10": {"on_each_member's_sign": {"agree": 2, "disagree": 0}, "on_each_pair's_order": {"agree": 1, "disagree": 0}, "mean_difference": 0.2, "mean_absolute_difference_as_percent_of_the_mean_size": 14.3, "mean_absolute_difference_in_changes_between_members_as_percent_of_their_mean_size": 0.0}, "RPBE against r²SCAN+rVV10": {"on_each_member's_sign": {"agree": 2, "disagree": 0}, "on_each_pair's_order": {"agree": 1, "disagree": 0}, "mean_difference": 0.845, "mean_absolute_difference_as_percent_of_the_mean_size": 60.6, "mean_absolute_difference_in_changes_between_members_as_percent_of_their_mean_size": 340.0}}}, {"quantity": "the adsorption energy, in eV", "methods_and_checks": ["Plane-wave PAW DFT on slabs in the DFT code, with no zero-point terms. A learned potential proposed the structures, r²SCAN+rVV10 converged them, and any other method is a single point on those. This sort of step hasn't been checked against measurements. Where 17 of our saddles' energies from the gas were set against experiments, mostly for small molecules on silicon and metals, r²SCAN+rVV10 was off by 0.38 eV on average (70% of their mean size), and too low in 16. On the same structures the error was 0.30 eV (55%) in rev-vdW-DF2, 0.28 eV (51%) in RPBE. RPBE has no dispersion term, so can put a state that dispersion binds, as it does a large adsorbed molecule, far too high. The methods' agreement is therefore also counted without it. A value “on a cluster” is a hybrid's on the slab, corrected to the named method on a cluster that is cut from it, and so isn't independent of that hybrid's."], "members": [{"member": "at a surface Ge atom", "r²SCAN+rVV10": -0.32, "CCSD(T) on a cluster": -0.41, "HSE06-D3(BJ)": -0.47, "rev-vdW-DF2": -0.26, "RPBE": 0.41, "ωB97M-V": -0.42}, {"member": "at a surface Sn atom next to Ge", "r²SCAN+rVV10": -0.31, "CCSD(T) on a cluster": -0.39, "HSE06-D3(BJ)": -0.48, "rev-vdW-DF2": -0.29, "RPBE": 0.24, "ωB97M-V": -0.39}], "agreement": {"margin": 0.03, "all methods but CCSD(T) on a cluster and RPBE": {"on_each_member's_sign": {"agree": 2, "disagree": 0}, "on_each_pair's_order": {"agree": 0, "disagree": 0, "too_close_to_tell": 1}}, "all methods": {"on_each_member's_sign": {"agree": 0, "disagree": 2}, "on_each_pair's_order": {"agree": 0, "disagree": 0, "too_close_to_tell": 1}}, "HSE06-D3(BJ) against r²SCAN+rVV10": {"on_each_member's_sign": {"agree": 2, "disagree": 0}, "on_each_pair's_order": {"agree": 0, "disagree": 0, "too_close_to_tell": 1}, "mean_difference": -0.16, "mean_absolute_difference_as_percent_of_the_mean_size": 50.8, "mean_absolute_difference_in_changes_between_members_as_percent_of_their_mean_size": null}, "rev-vdW-DF2 against r²SCAN+rVV10": {"on_each_member's_sign": {"agree": 2, "disagree": 0}, "on_each_pair's_order": {"agree": 0, "disagree": 0, "too_close_to_tell": 1}, "mean_difference": 0.04, "mean_absolute_difference_as_percent_of_the_mean_size": 12.7, "mean_absolute_difference_in_changes_between_members_as_percent_of_their_mean_size": null}, "ωB97M-V against r²SCAN+rVV10": {"on_each_member's_sign": {"agree": 2, "disagree": 0}, "on_each_pair's_order": {"agree": 0, "disagree": 0, "too_close_to_tell": 1}, "mean_difference": -0.09, "mean_absolute_difference_as_percent_of_the_mean_size": 28.6, "mean_absolute_difference_in_changes_between_members_as_percent_of_their_mean_size": null}, "CCSD(T) on a cluster against r²SCAN+rVV10": {"on_each_member's_sign": {"agree": 2, "disagree": 0}, "on_each_pair's_order": {"agree": 0, "disagree": 0, "too_close_to_tell": 1}, "mean_difference": -0.085, "mean_absolute_difference_as_percent_of_the_mean_size": 27.0, "mean_absolute_difference_in_changes_between_members_as_percent_of_their_mean_size": null}, "RPBE against r²SCAN+rVV10": {"on_each_member's_sign": {"agree": 0, "disagree": 2}, "on_each_pair's_order": {"agree": 0, "disagree": 0, "too_close_to_tell": 1}, "mean_difference": 0.64, "mean_absolute_difference_as_percent_of_the_mean_size": 203.2, "mean_absolute_difference_in_changes_between_members_as_percent_of_their_mean_size": null}}}, {"quantity": "the reaction energy, in eV", "methods_and_checks": ["Plane-wave PAW DFT on slabs in the DFT code, with no zero-point terms. A learned potential proposed the structures, r²SCAN+rVV10 converged them, and any other method is a single point on those. This sort of step hasn't been checked against measurements. Where 17 of our saddles' energies from the gas were set against experiments, mostly for small molecules on silicon and metals, r²SCAN+rVV10 was off by 0.38 eV on average (70% of their mean size), and too low in 16. On the same structures the error was 0.30 eV (55%) in rev-vdW-DF2, 0.28 eV (51%) in RPBE. RPBE has no dispersion term, so can put a state that dispersion binds, as it does a large adsorbed molecule, far too high. The methods' agreement is therefore also counted without it. A value “on a cluster” is a hybrid's on the slab, corrected to the named method on a cluster that is cut from it, and so isn't independent of that hybrid's."], "members": [{"member": "at a surface Ge atom", "r²SCAN+rVV10": 0.44, "CCSD(T) on a cluster": 0.34, "HSE06-D3(BJ)": 0.19, "rev-vdW-DF2": 0.37, "RPBE": 0.76, "ωB97M-V": 0.39}, {"member": "at a surface Sn atom next to Ge", "r²SCAN+rVV10": 0.4, "CCSD(T) on a cluster": 0.31, "HSE06-D3(BJ)": 0.15, "rev-vdW-DF2": 0.32, "RPBE": 0.7, "ωB97M-V": 0.36}], "agreement": {"margin": 0.03, "all methods but CCSD(T) on a cluster and RPBE": {"on_each_member's_sign": {"agree": 2, "disagree": 0}, "on_each_pair's_order": {"agree": 0, "disagree": 0, "too_close_to_tell": 1}}, "all methods": {"on_each_member's_sign": {"agree": 2, "disagree": 0}, "on_each_pair's_order": {"agree": 0, "disagree": 0, "too_close_to_tell": 1}}, "HSE06-D3(BJ) against r²SCAN+rVV10": {"on_each_member's_sign": {"agree": 2, "disagree": 0}, "on_each_pair's_order": {"agree": 1, "disagree": 0}, "mean_difference": -0.25, "mean_absolute_difference_as_percent_of_the_mean_size": 59.5, "mean_absolute_difference_in_changes_between_members_as_percent_of_their_mean_size": 0.0}, "rev-vdW-DF2 against r²SCAN+rVV10": {"on_each_member's_sign": {"agree": 2, "disagree": 0}, "on_each_pair's_order": {"agree": 1, "disagree": 0}, "mean_difference": -0.075, "mean_absolute_difference_as_percent_of_the_mean_size": 17.9, "mean_absolute_difference_in_changes_between_members_as_percent_of_their_mean_size": 25.0}, "ωB97M-V against r²SCAN+rVV10": {"on_each_member's_sign": {"agree": 2, "disagree": 0}, "on_each_pair's_order": {"agree": 0, "disagree": 0, "too_close_to_tell": 1}, "mean_difference": -0.045, "mean_absolute_difference_as_percent_of_the_mean_size": 10.7, "mean_absolute_difference_in_changes_between_members_as_percent_of_their_mean_size": 25.0}, "CCSD(T) on a cluster against r²SCAN+rVV10": {"on_each_member's_sign": {"agree": 2, "disagree": 0}, "on_each_pair's_order": {"agree": 0, "disagree": 0, "too_close_to_tell": 1}, "mean_difference": -0.095, "mean_absolute_difference_as_percent_of_the_mean_size": 22.6, "mean_absolute_difference_in_changes_between_members_as_percent_of_their_mean_size": 25.0}, "RPBE against r²SCAN+rVV10": {"on_each_member's_sign": {"agree": 2, "disagree": 0}, "on_each_pair's_order": {"agree": 1, "disagree": 0}, "mean_difference": 0.31, "mean_absolute_difference_as_percent_of_the_mean_size": 73.8, "mean_absolute_difference_in_changes_between_members_as_percent_of_their_mean_size": 50.0}}}]}